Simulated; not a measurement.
{"formula": "Zr2Se3S", "space_group": "Pmn2_1", "property": "dielectric response", "method": {"name": "r²SCAN perturbation theory for the field, and r²SCAN+rVV10 finite displacements for the vibrations, at 0 K", "program": "dft"}, "notes": ["In our tests on crystals that have gaps under 1.5 eV and no Pb or Bi, the electronic permittivity was up to 40% off.", "The indices and the reflectance, at normal incidence, hold well below the gap and above the vibrations, and the polarisability is by Clausius and Mossotti's relation. A single permittivity is a mean over directions, and the single index and the reflectance follow from the mean electronic permittivity. The principal indices are listed lowest first, and the birefringence is their spread.", "Tensors have x along a and y in the plane of a and b, and a Born tensor is that of the atom at its site's listed position, with a row for each direction of the field. An element's sites are numbered in the structure's order.", "The listed frequencies are harmonic, at Γ and transverse, with each degenerate set given once. Stability away from Γ wasn't calculated.", "The static permittivity is for a cell that keeps its shape, so it leaves out any part from a piezoelectric strain."], "caution": "Some of these results are doubtful; see the notes after them.", "structure": {"cell": {"a": 3.762, "b": 6.513, "c": 12.418}, "sites": [["Zr", "2a", 0, 0.0804, 0], ["Zr", "2a", 0, 0.4146, 0.4987], ["Se", "2a", 0, 0.4163, 0.1253], ["Se", "2a", 0, 0.7491, 0.8703], ["Se", "2a", 0, 0.75, 0.3713], ["S", "2a", 0, 0.0837, 0.6108]], "relaxed_in": "r²SCAN+rVV10", "starting_structure": "a calculated one from the Open Quantum Materials Database"}, "values": {"static_permittivity": 35.2, "electronic_permittivity": 9.65, "ionic_permittivity": 25.6, "refractive_index": 3.11, "principal_refractive_indices": [2.341, 3.413, 3.439], "birefringence": 1.097, "reflectance_below_the_gap": 0.263, "electronic_polarisability_Å3_per_formula_unit": 27.0, "static_permittivity_tensor": [[50.3, 0, 0], [0, 49.3, 0], [0, 0, 6.03]], "electronic_permittivity_tensor": [[11.8, 0, 0], [0, 11.6, 0], [0, 0, 5.48]], "born_charges_e": [{"site": "Zr1", "mean": 5.22, "tensor": [[6.84, 0, 0], [0, 7.08, 0.13], [0, 0.16, 1.72]]}, {"site": "Zr2", "mean": 5.33, "tensor": [[7.23, 0, 0], [0, 6.93, 0.12], [0, 0.16, 1.83]]}, {"site": "Se1", "mean": -2.59, "tensor": [[-3.53, 0, 0], [0, -3.35, -0.01], [0, 0.01, -0.88]]}, {"site": "Se2", "mean": -2.65, "tensor": [[-3.57, 0, 0], [0, -3.45, 0.01], [0, 0.07, -0.92]]}, {"site": "Se3", "mean": -2.51, "tensor": [[-3.3, 0, 0], [0, -3.4, 0.01], [0, 0.06, -0.83]]}, {"site": "S", "mean": -2.8, "tensor": [[-3.67, 0, 0], [0, -3.8, 0], [0, 0.01, -0.92]]}], "infrared_active_frequencies_cm-1": [20, 47, 63, 63, 96, 117, 121, 121, 122, 141, 143, 148, 159, 159, 173, 177, 186, 186, 225, 225, 226, 258, 261, 262, 267, 304, 311], "permittivity_that_each_adds": [0.0, 0.0, 0.0, 0.11, 0.0, 9.03, 0.0, 11.5, 2.9, 0.0, 0.0, 0.01, 0.0, 0.48, 0.0, 0.0, 0.03, 0.0, 0.0, 0.02, 0.89, 0.07, 0.43, 0.01, 0.02, 0.07, 0.0], "other_optical_frequencies_cm-1": [20, 97, 117, 122, 146, 225], "highest_polar_longitudinal_frequency_cm-1": 311}, "ground_state": {"method": "r²SCAN+rVV10", "program": "dft", "energy_above_hull_meV_per_atom": 7, "magnetic_order": "none"}, "notes_on_the_results": {"notes": ["Light that passes straight through the layers has indices of 3.413 and 3.439, which differ by 0.026. The least direct gap is only 0.86 eV in r²SCAN+rVV10, whose gaps are usually too narrow, so the electronic permittivity and the figures that grow with it may be too large. In our tests r²SCAN's ε∞ was 7% above measurement in GaAs, but 29% in Cu₂O, whose band edge has d states.", "For a field straight across the layers the static permittivity is 6.03. Of the 25.6 that the ions add to the mean permittivity, 11.5 comes from the vibration at 121 cm⁻¹ (kinetic energy 56% Zr and 43% Se), 9.03 from that at 117 cm⁻¹ (52% Se and 47% Zr) and 2.90 from that at 122 cm⁻¹ (78% Se and 21% Zr). The lowest vibration that adds 0.1 or more is at 63 cm⁻¹ (68% Zr and 29% Se), and adds 0.11. The polar vibrations' mean frequency, weighted by what each adds and taken over inverse squares, is 122 cm⁻¹.", "The lowest optical vibration's kinetic energy is 51% Se and 42% Zr, and the highest one's 61% S and 36% Zr.", "The lowest vibration at Γ, at 20 cm⁻¹, is too near zero to tell whether the crystal would distort.", "The remaining notes are on the crystal's structure and ground state.", "At its size, the gap in r²SCAN+rVV10 is typically 20 to 40% too narrow, by our tests, and can be under half the real one."], "on_the_method": {"known_error": "In our tests against measurements, in r²SCAN, electronic permittivities over 5, in transition metals' compounds, were typically 16% too high (12 crystals), and static ones from 20 to 40 were 16% off (20, mostly measured at room temperature)."}}, "run_times": {"this_property": ["r²SCAN+rVV10 finite-difference Γ-point phonons with their ground state (12 atoms, 80 k-points): 2.1 min on 16 vCPUs (AMD EPYC).", "r²SCAN DFPT permittivity and Born charges with their ground state (12 atoms, 80 k-points, 336-point k-mesh for the density and further k-points of its own for the field's response): 3.0 min on 16 vCPUs (AMD EPYC).", "Together these used 82 vCPU-minutes."]}}